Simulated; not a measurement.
{"formula": "Eu2Ge2Se5", "space_group": "P2_1/c", "property": "orbital make-up of the electronic states", "method": {"name": "r²SCAN+rVV10, with Löwdin's projections of the states", "program": "our DFT code", "known_error": "In our tests on 61 crystals, our DFT code and VASP agreed within 0.05 eV on a centre and 1 point on a share nine times in ten, but another choice of orbitals often changes a share by 10 to 60% of itself, and typically moves a centre by 0.1 eV, or by 0.3 for an early metal's d and 0.7 for a metal's p."}, "notes": ["Our DFT code projects the states on free atoms' orbitals, made orthogonal by Löwdin's method, and our own script averages over energy, so counts and shares are approximate.", "A shell's centre is the mean energy of the middle 80% of its filled states, over all its element's atoms, and its marks are the means around their 10% and 90% points. Its count includes its share of the bonds, so a formally empty shell has one too.", "Energies are from the valence-band top, and states are counted down to −12 eV, or −17 for Eu 5d, Ge 4s, Ge 4p and Se 4p. A shell may have gaps between its marks, so its centre is a mean and needn't be a level. Weight in a distant band can pull a mark far out, and the centre too.", "The shares of the highest filled and the lowest empty state are means over any states that are degenerate with them. Those within 0.3 eV can differ, since a flatter band nearby can outweigh that state.", "The rest of the states lies in shells that aren't named, such as most elements' outer s, or in no orbital, as between the atoms. Most metals' empty p shells aren't projected on, so their neighbours' counts and shares take in part of that weight.", "The d shell of Eu is wide enough to take in part of the neighbours' states, so its weight in the filled states can be too high.", "These states are calculated without spin–orbit coupling, which would split Eu 4f and Se 4p.", "The remaining notes are on the crystal's structure and ground state.", "r²SCAN can make the volume of a compound of divalent Eu 5% too small.", "r²SCAN puts europium's filled 4f states too high, so the real gap may be much wider than r²SCAN's.", "r²SCAN+rVV10 can choose the wrong magnetic order, or give one to a crystal that really has none."], "caution": "The crystal's structure or ground state is in some doubt; see the notes after the results.", "structure": {"cell": {"a": 8.35, "b": 12.211, "c": 11.892, "beta": 130.62}, "sites": [["Eu", "4e", 0.0153, 0.1625, 0.4746], ["Eu", "4e", 0.4688, 0.6951, 0.5199], ["Ge", "4e", 0.1555, 0.0491, 0.1676], ["Ge", "4e", 0.4861, 0.0202, 0.6865], ["Se", "4e", 0.0589, 0.2058, 0.2249], ["Se", "4e", 0.1024, 0.0945, 0.944], ["Se", "4e", 0.2524, 0.5614, 0.9538], ["Se", "4e", 0.3137, 0.5072, 0.2824], ["Se", "4e", 0.4799, 0.7154, 0.789]], "relaxed_in": "r²SCAN+rVV10", "starting_structure": "a measured one from the Crystallography Open Database"}, "values": {"filled_shells": {"Eu 5d": {"electrons_per_atom": 1.3, "centre_eV": null, "lower_mark_eV": null, "upper_mark_eV": -2.2}, "Eu 4f": {"electrons_per_atom": 6.9, "centre_eV": -0.1, "lower_mark_eV": -0.2, "upper_mark_eV": 0.0}, "Ge 4s": {"electrons_per_atom": 1.3, "centre_eV": -10.3, "lower_mark_eV": -15.2, "upper_mark_eV": -5.3}, "Ge 4p": {"electrons_per_atom": 2.3, "centre_eV": null, "lower_mark_eV": null, "upper_mark_eV": -2.9}, "Se 4p": {"electrons_per_atom": 4.5, "centre_eV": -3.58, "lower_mark_eV": -6.2, "upper_mark_eV": -2.1}}, "shares_within_0.3_eV_of_the_valence_band_top_percent": {"Eu 4f": 97, "Se 4p": 1, "Eu 5d": 1}, "shares_within_0.3_eV_of_the_conduction_band_bottom_percent": {"Se 4p": 38, "Ge 4s": 26, "Eu 4f": 16, "Ge 4p": 7, "Eu 5d": 7, "the rest": 7}, "shares_of_the_highest_filled_state_percent": {"Eu 4f": 95, "Se 4p": 4, "Eu 5d": 1}, "shares_of_the_lowest_empty_state_percent": {"Eu 4f": 46, "Se 4p": 22, "Ge 4s": 20, "Eu 5d": 6, "Ge 4p": 1, "the rest": 5}}, "ground_state": {"method": "r²SCAN+rVV10", "program": "our DFT code", "energy_above_hull_meV_per_atom": 0, "magnetic_order": "antiferromagnetic", "kind_of_order_is_decided_in_this_method": false}, "notes_on_the_results": {"notes": ["Part of Eu 5d lies far down, among the s bands, which pull its lower mark down to −14.1 eV, and can pull its centre too, which comes out at −5.25 eV, so neither is given as a value.", "Part of Ge 4p lies far down, among the s bands, which pull its lower mark down to −14.0 eV, and can pull its centre too, which comes out at −6.26 eV, so neither is given as a value.", "The remaining notes are on the crystal's structure and ground state.", "Learned potentials relaxed some other structures of this formula and put them higher, and DFT didn't calculate them, so one may still be lower.", "The magnetic order is undecided, since the lowest states are too close to rank with confidence."]}, "run_times": {"this_property": ["Our DFT code, r²SCAN+rVV10 single point with density of states (36 atoms, 48 k-points, 210-point k-mesh for the density of states, spin-polarised): 13 min on 16 vCPUs (AMD EPYC)."]}}